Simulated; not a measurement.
{"conductor": "Ta (bcc)", "space_group": "Im-3m (229)", "shape": "a free-standing wire along [110]", "atoms_in_the_bare_cut's_repeat": "Ta14", "nominal_diameter_nm_at_r²SCAN's_lattice": 0.83, "series": ["The wires of Ta (bcc) along [110]", "Conductors' bare wires of about 0.8 nm in diameter"], "about": "The ballistic conductance counts the channels that are open along the current, with the atoms at rest. It's the most that this perfect periodic structure could pass, with ideal contacts, and isn't a resistivity: a real line conducts far less once it's longer than a mean free path, and roughness can scatter its surface's states most.", "method": "Plane-wave PAW DFT in VASP, in r²SCAN, PBEsol, RPBE and PBEsol+SOC, at 450 eV, with the datasets Ta_pv, about 11 Å of vacuum and no dipole correction. The structure is r²SCAN's, and in PBEsol and RPBE it's scaled evenly to that method's own bulk volume, without being relaxed again. PBEsol+SOC adds spin–orbit coupling to PBEsol's converged potential, without further self-consistency. The self-consistent run, which gives the work function, has a Gaussian smearing of 0.06 eV, and k-points that span 60 Å or more. In its fixed potential we took the bands and their slopes at 42 k-points in r²SCAN, on a mesh that is 3 times as fine near the Fermi level. Our own script then continued each level linearly across its cell of that mesh, found the chemical potential at 300 K, and averaged the number of open channels over the electrons' energies. The bulk's values are calculated likewise, along the same direction. The nominal diameter and cross-section are those of a cylinder that holds the conductor's atoms at the bulk's mean volume for an atom. The excess energy is at 0 K, over as much of the bulk crystal as its atoms make. 1 fΩ m² is 10⁻¹⁵ Ω m², and one quantum is 77.5 µS.", "structure_found_by": "Of the round cuts of about this diameter through the crystal, we took the one that breaks the fewest bonds for its girth, by a count of bonds and not by DFT. It keeps r²SCAN's bulk lattice along its axis, in the shortest repeat. PBEsol relaxed all its atoms, both as cut and from a shaken start with no symmetry. The shaken one ended no lower, to within 6 meV, so r²SCAN then relaxed the other. Longer repeats and other packings weren't searched, so it needn't be the lowest form, and a real wire might reconstruct or break up. r²SCAN's relaxation has 0.1 eV of smearing, and k-points that span 40 Å or more. With those it also tried a start with parallel moments and one with mixed signs. The cell is 0.035 eV lower with moments, so it was relaxed again with them, and the other methods start from those. Each method's final run also started from larger moments, whose state is taken, with no further relaxation, if it's over 3 meV lower. r²SCAN was also searched again with its final run's settings, from parallel and mixed moments, and the lowest settled state is taken if it's over 3 meV lower, in that method alone and with no further relaxation. Another magnetic order may be lower still.", "tests": "Our sums gave free electrons' exact conductance within 1% in one, two and three dimensions, but they can miscount at a node or a small gap, usually upwards, unless the mesh there is very fine. Several metals' bulk conductances are within about 1% of those that a second code, our DFT code, gave by another method, and CoSi's and CuAl2's within 3%. A finer mesh moved most tested bulks' by at most about 1%. In six wires, of Cu, Ru, Mo, NiAl, CoSi and NbAs, a cutoff of 600 eV, 5 Å more vacuum or denser k-points in the self-consistent run moved r²SCAN's conductance by at most 1.3%, its excess energy by 0.2% and its work function by 0.09 eV (2%). Two other settings matter more. ", "lab_check": "The conductance hasn't been checked against measurements. The work functions missed our check, on 24 clean faces of ten elements, in films of 1.5 nm or more, against Derry, Kern and Worth's recommended values (as arXiv:1902.07811 quotes them). On average r²SCAN's were 0.28 eV (5.9%) off, PBEsol's 0.20 eV (4.2%) and RPBE's 0.41 eV (8.7%), mostly too low, where our mark was 5%. Their changes between faces were 38 to 43% off, against a mark of 35%, though about 89% had the right sign.", "doubts": ["Some of these results are doubtful; see the notes after them."], "results": {"r²SCAN": {"ballistic_conductance_along": {"[110]": {"in_quanta_of_2e2_over_h": 3.21, "per_area_of_the_cross_section_per_fOhm_m2": 0.459, "the_bulk's_per_fOhm_m2": 1.7, "over_the_bulk's": 0.27, "quanta_with_the_chemical_potential_shifted_by_eV": {"-0.2": 4.73, "-0.1": 4.98, "+0.1": 4.89, "+0.2": 4.06}, "percent_in_the_up_spin": 52, "conductivity_over_the_bulk's_if_all_states_had_one_lifetime": 0.181}}, "density_of_states_at_the_chemical_potential_per_eV_and_atom_of_the_conductor": 0.521, "the_bulk's_density_of_states": 1.22, "work_function_eV": 3.5, "excess_energy_eV_per_atom": 1.582, "excess_energy_per_nominal_surface_J_m2": 2.91, "moments_in_the_atoms'_spheres_muB": {"least": -0.4, "most": 0.39, "sum": 0.02}}, "PBEsol": {"lengths_scaled_by": 0.992, "ballistic_conductance_along": {"[110]": {"in_quanta_of_2e2_over_h": 5.98, "per_area_of_the_cross_section_per_fOhm_m2": 0.869, "the_bulk's_per_fOhm_m2": 1.79, "over_the_bulk's": 0.485, "quanta_with_the_chemical_potential_shifted_by_eV": {"-0.2": 5.74, "-0.1": 5.15, "+0.1": 7.06, "+0.2": 6.51}, "conductivity_over_the_bulk's_if_all_states_had_one_lifetime": 0.253}}, "density_of_states_at_the_chemical_potential_per_eV_and_atom_of_the_conductor": 1.3, "the_bulk's_density_of_states": 1.26, "work_function_eV": 3.52, "excess_energy_eV_per_atom": 1.602, "excess_energy_per_nominal_surface_J_m2": 2.99, "moments_in_the_atoms'_spheres_muB": "none"}, "RPBE": {"lengths_scaled_by": 1.0092, "ballistic_conductance_along": {"[110]": {"in_quanta_of_2e2_over_h": 6.08, "per_area_of_the_cross_section_per_fOhm_m2": 0.853, "the_bulk's_per_fOhm_m2": 1.68, "over_the_bulk's": 0.507, "quanta_with_the_chemical_potential_shifted_by_eV": {"-0.2": 5.71, "-0.1": 5.27, "+0.1": 6.11, "+0.2": 6.81}, "conductivity_over_the_bulk's_if_all_states_had_one_lifetime": 0.274}}, "density_of_states_at_the_chemical_potential_per_eV_and_atom_of_the_conductor": 1.43, "the_bulk's_density_of_states": 1.33, "work_function_eV": 3.34, "excess_energy_eV_per_atom": 1.404, "excess_energy_per_nominal_surface_J_m2": 2.53, "moments_in_the_atoms'_spheres_muB": "none"}, "PBEsol+SOC": {"lengths_scaled_by": 0.992, "ballistic_conductance_along": {"[110]": {"in_quanta_of_2e2_over_h": 4.48, "per_area_of_the_cross_section_per_fOhm_m2": 0.651, "the_bulk's_per_fOhm_m2": 1.8, "over_the_bulk's": 0.361, "quanta_with_the_chemical_potential_shifted_by_eV": {"-0.2": 4.58, "-0.1": 5.0, "+0.1": 4.47, "+0.2": 4.41}, "conductivity_over_the_bulk's_if_all_states_had_one_lifetime": 0.148}}, "density_of_states_at_the_chemical_potential_per_eV_and_atom_of_the_conductor": 1.31, "the_bulk's_density_of_states": 1.3}}, "agreement_on_the_conductance_per_area": {"[110]": {"range_across_methods_as_percent_of_their_mean": 58, "it_is": "below the bulk's in every method"}}, "inside_the_wire": {"about": "In r²SCAN. The shares of the conductance along [110] weigh each state by its projections on the atoms' spheres, which favour d orbitals.", "a_bond_joins_atoms_of_the_ideal_cut_within_A": 3.44, "percent_of_the_bulk's_bonds_lost": 37, "mean_change_in_a_bond's_length_percent": -3.7, "widest_distance_across_between_nuclei_A": 7.6, "percent_of_atoms_that_lost_a_bond": 86, "percent_of_the_conductance_on_those": 92}, "structure_in_r²SCAN": {"repeat_A": [[4.6793, 0.0, 0.0]], "currents'_directions": {"[110]": [1.0, 0.0, 0.0]}, "atoms_A": [["Ta", 0.0, 4.042, 8.357], ["Ta", 2.34, 5.608, 8.357], ["Ta", 2.34, 4.091, 6.08], ["Ta", 0.0, 5.559, 6.08], ["Ta", 2.34, 2.418, 8.357], ["Ta", 0.0, 7.232, 8.357], ["Ta", 2.34, 4.091, 10.635], ["Ta", 0.0, 5.559, 10.635], ["Ta", 0.0, 2.43, 6.246], ["Ta", 2.34, 7.22, 6.246], ["Ta", 0.0, 2.43, 10.468], ["Ta", 2.34, 7.22, 10.468], ["Ta", 0.0, 1.012, 8.357], ["Ta", 2.34, 8.638, 8.357]], "their_moments_muB": [0.0, 0.0, 0.07, 0.07, 0.0, 0.0, -0.06, -0.06, 0.38, 0.38, -0.38, -0.38, 0.0, 0.0]}, "notes_on_the_results": {"doubts": ["It has moments in r²SCAN, unlike the bulk in these runs. r²SCAN tends to overestimate a metal's moments, so they may be too large or spurious.", "The methods differ by over half on the largest moment, which is part of their spread.", "In r²SCAN the conductance changes by over half within 0.1 eV of the chemical potential, so a small error in the levels would move it much."]}, "run_times": ["r²SCAN relaxation of a bulk crystal, in VASP, 2 runs (1 atoms): 11 to 31 s each on 16 vCPUs (AMD EPYC, Intel Xeon).", "r²SCAN bands of a bulk crystal, in VASP (1 atoms): 319 s on 16 vCPUs (Intel Xeon).", "PBEsol relaxation of a bulk crystal, in VASP, 2 runs (1 atoms): 5 to 12 s each on 16 vCPUs (AMD EPYC, Intel Xeon).", "PBEsol bands of a bulk crystal, in VASP (1 atoms): 77 s on 16 vCPUs (AMD EPYC).", "RPBE relaxation of a bulk crystal, in VASP, 2 runs (1 atoms): 8 to 14 s each on 16 vCPUs (AMD EPYC).", "RPBE bands of a bulk crystal, in VASP (1 atoms): 88 s on 16 vCPUs (AMD EPYC).", "PBEsol bands with spin–orbit coupling of a bulk crystal, in VASP (1 atoms): 309 s on 16 vCPUs (Intel Xeon).", "PBEsol relaxation of a wire, in VASP, 2 runs (14 atoms): 152 to 515 s each on 32 vCPUs (Intel Xeon).", "r²SCAN relaxation of a wire, in VASP, 2 runs (14 atoms): 287 to 512 s each on 32 vCPUs (AMD EPYC, Intel Xeon).", "r²SCAN single point of a wire, in VASP, 5 runs (14 atoms): 363 to 4,403 s each on 32 vCPUs (AMD EPYC, Intel Xeon).", "r²SCAN bands of a wire, in VASP (14 atoms): 1,849 s on 32 vCPUs (Intel Xeon).", "r²SCAN single point of a bulk crystal, in VASP (1 atoms): 83 s on 16 vCPUs (Intel Xeon).", "PBEsol bands of a wire, in VASP (14 atoms): 1,233 s on 32 vCPUs (AMD EPYC).", "PBEsol single point of a wire, in VASP (14 atoms): 301 s on 32 vCPUs (Intel Xeon).", "PBEsol single point of a bulk crystal, in VASP (1 atoms): 39 s on 16 vCPUs (AMD EPYC).", "RPBE bands of a wire, in VASP (14 atoms): 1,179 s on 32 vCPUs (AMD EPYC).", "RPBE single point of a wire, in VASP (14 atoms): 271 s on 32 vCPUs (AMD EPYC).", "RPBE single point of a bulk crystal, in VASP (1 atoms): 25 s on 16 vCPUs (Intel Xeon).", "PBEsol bands with spin–orbit coupling of a wire, in VASP (14 atoms): 1,743 s on 32 vCPUs (AMD EPYC)."]}